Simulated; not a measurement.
{"formula": "Th7Rh3", "space_group": "P6_3mc", "property": "relaxed structure and ground state", "method": {"name": "vdW-DF3-opt2", "program": "VASP 6.6.1", "in_general": "The crystal is relaxed with density functional theory in VASP, a plane-wave PAW code, using vdW-DF3-opt2, a nonlocal van der Waals functional, with spin. DFT starts from a learned potential's guess (PET-MAD or PET-OMat) where that lies near the starting structure, and from the starting structure too where the guess goes far. A few collinear magnetic orders are tried wherever a moment survives, and the relaxation keeps the starting symmetry unless such an order lowers it. All this is at 0 K, for perfectly ordered crystals, without zero-point energy, spin–orbit coupling or a Hubbard U. VASP gives the energies, forces and stresses, and our own optimiser moves the atoms and the cell, with the stress corrected for the finite cutoff."}, "notes": ["Thorium has no stable isotope, so this crystal is radioactive."], "structure": {"cell": {"a": 9.967, "c": 6.242}, "sites": [["Th", "2b", "1/3", "2/3", 0], ["Th", "6c", 0.1276, 0.8724, 0.1812], ["Th", "6c", 0.4576, 0.5424, 0.4715], ["Rh", "6c", 0.1863, 0.8137, 0.7331]], "relaxed_in": "vdW-DF3-opt2", "starting_structure": "a measured one from the Crystallography Open Database", "before_relaxation": {"space_group": "P6_3mc", "cell": {"a": 10.028, "c": 6.293}, "sites": [["Th", "2b", "1/3", "2/3", 0], ["Th", "6c", 0.126, 0.874, 0.19], ["Th", "6c", 0.456, 0.544, 0.47], ["Rh", "6c", 0.185, 0.815, 0.75]]}}, "values": {"volume_Å3_per_atom": 26.85, "density_g_per_cm3": 11.96, "formation_energy_eV_per_atom": -0.569, "band_gap_eV": 0.0, "magnetic_order": "none"}, "measured": ["Measured at an unlisted temperature: a = 10.028 Å and c = 6.293 Å (Ferro and Rambaldi, Acta Crystallographica 14, 1094, 1961; COD 2310902). The relaxed volume is 2.0% smaller. In the measured cell, the relaxed fractional coordinates put every atom within 0.07 Å of its measured place."], "notes_on_the_results": {"notes": ["Relaxed Th₇Rh₃: space group P6_3mc, 20 atoms in the primitive cell, 26.85 Å³ per atom, 11.96 g/cm³", "Neighbours: Th1 has 3 Rh at 3.04 Å and 12 Th at 3.61 to 3.93 Å. Th2 has 4 Rh (2 at 2.87, 1 at 2.97 and 1 at 3.59 Å) and 11 Th at 3.59 to 3.82 Å. Th3 has 4 Rh (2 at 2.87 and 2 at 3.54 Å, the nearest two 100° apart) and 11 Th at 3.45 to 3.93 Å. Rh has 9 Th (6 at 2.87 to 3.04 and 3 at 3.54 to 3.59 Å).", "Formation energy: −0.569 eV per atom, from fcc Th (space group Fm-3m) and fcc Rh (space group Fm-3m).", "Magnetism: no moments. No lower state came from starting with parallel spins.", "Band gap (vdW-DF3-opt2): none, so it is a metal. The density of states at the Fermi level, averaged over about 0.1 eV, is 1.17 per eV per atom."]}, "run_times": {"this_calculation": ["VASP, vdW-DF3-opt2 single point, 4 runs (20 atoms): from 1.9 min (12 k-points, spin-polarised, light settings) to 6.8 min (112 k-points) on 32 vCPUs, summing to 20 min.", "The learned potential PET-OMat, finite-difference Hessian to precondition DFT's relaxation (20 atoms): 12 s on 4 vCPUs (AMD EPYC).", "VASP, vdW-DF3-opt2 relaxation (20 atoms, 45 k-points, 5 steps): 22 min on 32 vCPUs (AMD EPYC).", "VASP, vdW-DF3-opt2 single point with band energies (20 atoms, 112 k-points, bands at 52 k-points): 13 min on 32 vCPUs (AMD EPYC).", "Together these used 29 vCPU-hours."]}}